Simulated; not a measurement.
{"formula": "TiCu2", "space_group": "Cmcm", "property": "surface energy and work function", "of": {"face": "(1 1 0)", "termination": "Cu, with Ti at 0.26 Å beneath it as cut"}, "method": {"name": "r²SCAN on a slab", "program": "dft", "known_error": "In our r²SCAN tests on four faces of Fe and Ni, work functions were 0.25 to 1.0 eV too low, and Fe's mean surface energy matched measurement; other magnets' are untested."}, "notes": ["The slab was started in the crystal's magnetic order, and no other was tried at the face.", "The surface stress is rough: in our test on one face of a metal, it went from 0.8 to 1.9 N/m with the mesh and the thickness.", "The moments are sizes, for each element's outermost atoms, however deep those lie. Each is within a sphere whose radius is about 0.4 of its atom's shortest bond, so a change in that bond at the face changes the value by that alone.", "The cut breaks 30.0 Ti–Cu (2.60 to 2.72 Å), 20.0 Cu–Cu (2.57 Å) and 10.0 Ti–Ti (2.87 Å) bonds per nm², for the two new faces together.", "The slab is bare and stoichiometric. A learned potential (PET-OMat) chose its cut and starting positions, from which r²SCAN relaxed it. A reconstruction may have been missed, and no other thickness was tried.", "The remaining notes are on the crystal's structure and ground state.", "r²SCAN can give a metal moments that are too large, or that the real one lacks, and can choose the wrong order."], "structure": {"cell": {"a": 7.946, "b": 4.527, "c": 4.371}, "sites": [["Ti", "4c", 0, 0.2054, 0.25], ["Cu", "8g", 0.1729, 0.6875, 0.25]], "relaxed_in": "r²SCAN", "starting_structure": "a calculated one from the Materials Project", "slab": {"atoms": 36, "thickness_A": 11.8, "surface_cell": {"a": 4.37, "b": 9.14, "gamma": 90.0}}}, "values": {"surface_energy_J_per_m2": 2.12, "work_function_eV": 3.76, "tensile_surface_stress_averaged_over_directions_N_per_m": 1.5, "outer_atoms_move_out_from_slab_middle_A": {"Cu": -0.11}, "moment_within_spheres_of_topmost_atoms_μB": {"Ti": 0.68}, "their_moment_within_spheres_in_the_crystal_μB": {"Ti": 0.56}}, "ground_state": {"method": "r²SCAN", "program": "dft", "energy_above_hull_meV_per_atom": 0, "magnetic_order": "antiferromagnetic"}, "run_times": {"this_property": ["The learned potential PET-OMat, first guess at the structure, which DFT may not use (12 atoms): 10 s on 4 vCPUs (Intel Xeon).", "The learned potential PET-OMat, screening and relaxations of candidate slabs, 3 runs (at most 96 atoms): from 37 s (1 face) to 2.5 min (12 faces) on 16 vCPUs (Intel Xeon), summing to 4.0 min.", "r²SCAN relaxation in a fixed cell, 3 runs (spin-polarised, cell with vacuum, 4 steps): from 4.0 min (24 atoms, 72 k-points) to 12 min (36 atoms, 36 k-points) on 16 vCPUs, summing to 23 min.", "r²SCAN single point, 6 runs (spin-polarised): from 41 s (12 atoms, 1,260 k-points) to 8.5 min (36 atoms, 78 k-points, cell with vacuum) on 16 vCPUs, summing to 17 min.", "Together these used 12 vCPU-hours.", "These runs were for 3 cuts of its faces together."]}}